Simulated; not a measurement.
{"material": "P6₃/mmc PtSn(10-10) on P-3m1 TiSe₂(0001)", "family": "joints between two conductors", "design": {"substrate": "TiSe2", "film": "PtSn", "fit": 1}, "method": "One abrupt interface between two stoichiometric slabs in vacuum, at 0 K, with the film strained to the substrate. Indices are on the axes of each space group's standard setting. Each crystal was relaxed beforehand in r²SCAN+rVV10 in VASP. The learned potential PET-MAD ranked its faces and endings, and with D3 chose the arrangement, and but for magnetic metals and some other magnets set the film's thinning and inner displacements and each slab's far face, which DFT holds as they are. r²SCAN+rVV10 in our DFT code (PAW, 480 eV, dipole correction) relaxed up to 6 Å on each side of the interface, and the same atoms of each slab alone, for up to three pairs of endings. The values are those of the pair with the highest work of separation less the cost of its two cuts, which is the potential's less what the bare slabs gain in DFT.", "check_against_measurements": {"summary": "The works were compared with published values for 30 pairs. The 6 pairs of solid elements, whose values rest on estimated surface energies, were 0.27 J/m² off (root mean square), but the 24 of a metal on a carbide, nitride or boride, mostly measured as liquid drops and then raised by 28% (the median by which the solid metals' calculated surface energies exceed their liquids' measured surface tensions), were 1.3 J/m² too high on average, and their differences hardly beat predicting none (1.15 against 1.26 J/m²). The work functions of 41 faces, nearly all of elements, were 0.31 eV off, and 0.11 eV too low on average. Works between other compounds, and the distance, are unchecked. About a fifth of the library was added after this comparison: most of its magnets, ordered alloys and semimetals, every crystal of over 24 atoms, and those with Pr, Nd or a noble gas.", "properties": {"work of separation": {"bar": "missed, with an error in a change of 1.18 J/m², against a bar of 0.45 and 1.44 for predicting no change", "least_change_taken_as_resolved": "1.45 J/m²"}, "contact potential": {"bar": "missed, with an error in a change of 0.41 eV, against a bar of 0.30 and 0.82 for predicting no change", "least_change_taken_as_resolved": "0.45 eV"}}}, "warnings": ["Nothing tests how far the two crystals would react in time, or whether this interface could be grown. Other faces, endings or oxygen contents can give very different values."], "caution": "Some of these results are doubtful; see the notes after them.", "substrate": {"formula": "TiSe2", "space_group": "P-3m1", "lattice_lengths_A": [3.546, 3.546, 6.074], "face": "(0001)", "cells_in_the_ending": 1, "outer_planes_before_relaxing": "Se, Ti at 1.5 Å", "on_the_relaxed_bare_face": "each element's outermost atom lies at a depth of 0.0 Å for Se and 1.5 Å for Ti", "bare_work_function_eV": 5.51}, "film": {"formula": "PtSn", "space_group": "P6_3/mmc", "lattice_lengths_A": [4.128, 4.128, 5.466], "face": "(10-10)", "cells_in_the_ending": 1, "outer_planes_before_relaxing": "Sn, Pt₂ at 1.2 Å, Sn at 2.4 Å", "on_the_relaxed_bare_face": "each element's outermost atom lies at a depth of 0.0 Å for Sn and 1.2 Å for Pt", "note": "The lattice lengths are the unstrained crystal's, and the bare levels the strained film's.", "bare_work_function_eV": 4.53}, "fit": "6 cells of PtSn(10-10) on 12 of TiSe₂(0001), with [0001] along [1-210], in 130.7 Å² and 168 atoms; the film is strained by −0.8% and −2.7% in the plane and +1.9% along its normal", "values": {"work_of_separation_J_per_m2": 0.65, "shortest_distance_across_A": 2.71, "contact_potential_eV": -0.98}, "standard_errors": {}, "definitions": {"work_of_separation_J_per_m2": "The energy to part the interface into two relaxed slabs, with the film still strained.", "shortest_distance_across_A": "The shortest distance between an atom of the substrate and one of the film.", "contact_potential_eV": "The film's work function less the substrate's, on the bare faces that join."}, "search": ["the learned potential PET-MAD, with D3's dispersion, relaxed 32 placings, and has a work of separation of 0.74 J/m² for this one", "TiSe₂ ends, before relaxing and in one cell of its face, in Se, Ti at 1.5 Å", "PtSn ends, before relaxing and in one cell of its face, in Sn, Pt₂ at 1.2 Å, Sn at 2.4 Å"], "other_endings": [], "bonding": "shortest distance across 2.71 Å (Sn–Se, the film's atom first); contacts within 1.17 times their covalent radii and 0.7 Å of both atoms' shortest: Sn–Se 4.6 per nm² at 2.71–2.82 Å", "structure": {"cell_A": [[-5.319, -9.213, 0.0], [10.638, -6.142, 0.0], [0.0, 0.0, 38.4]], "symbols": "Se Ti Se Se Ti Se Se Ti Se Se Ti Se Se Ti Se Se Ti Se Se Ti Se Se Ti Se Se Ti Se Se Ti Se Se Ti Se Se Ti Se Se Ti Se Se Ti Se Se Ti Se Se Ti Se Se Ti Se Se Ti Se Se Ti Se Se Ti Se Se Ti Se Se Ti Se Se Ti Se Se Ti Se Sn Pt Pt Sn Sn Pt Pt Sn Sn Pt Pt Sn Sn Pt Pt Sn Sn Pt Pt Sn Sn Pt Pt Sn Sn Pt Pt Sn Sn Pt Pt Sn Sn Pt Pt Sn Sn Pt Pt Sn Sn Pt Pt Sn Sn Pt Pt Sn Sn Pt Pt Sn Sn Pt Pt Sn Sn Pt Pt Sn Sn Pt Pt Sn Sn Pt Pt Sn Sn Pt Pt Sn Sn Pt Pt Sn Sn Pt Pt Sn Sn Pt Pt Sn Sn Pt Pt Sn Sn Pt Pt Sn Sn Pt Pt Sn", "substrate_atoms": 72, "positions_from_the_learned_potential_A": [[-0.0, -8.19, 6.94], [-1.78, -9.22, 8.46], [-1.78, -7.16, 9.98], [0.03, -8.21, 12.96], [-1.8, -9.15, 14.42], [-1.78, -7.17, 16.02], [-1.78, -5.12, 6.94], [7.08, -12.3, 8.46], [7.09, -10.23, 9.98], [-1.77, -5.12, 12.9], [7.09, -12.29, 14.41], [7.1, -10.26, 15.95], [5.32, -11.26, 6.94], [3.54, -12.3, 8.46], [3.54, -10.23, 9.98], [5.34, -11.28, 12.88], [3.58, -12.28, 14.4], [3.58, -10.26, 16.0], [3.54, -8.19, 6.94], [1.76, -9.22, 8.46], [1.77, -7.16, 9.98], [3.56, -8.19, 12.92], [1.88, -9.28, 14.43], [1.78, -7.17, 15.92], [1.77, -5.12, 6.94], [-0.01, -6.15, 8.46], [-0.0, -4.09, 9.98], [1.77, -5.13, 12.94], [-0.07, -6.16, 14.42], [-0.03, -4.1, 15.95], [-0.0, -2.05, 6.94], [8.86, -9.22, 8.46], [8.86, -7.16, 9.98], [0.02, -2.07, 12.93], [8.85, -9.2, 14.39], [8.89, -7.19, 16.01], [7.09, -8.19, 6.94], [5.31, -9.22, 8.46], [5.32, -7.16, 9.98], [7.09, -8.2, 12.89], [5.34, -9.25, 14.39], [5.36, -7.18, 15.95], [5.32, -5.12, 6.94], [3.54, -6.15, 8.46], [3.54, -4.09, 9.98], [5.36, -5.14, 12.94], [3.57, -6.11, 14.42], [3.55, -4.1, 16.03], [3.54, -2.05, 6.94], [1.76, -3.08, 8.46], [-3.55, -10.23, 9.98], [3.55, -2.05, 12.95], [1.81, -3.1, 14.43], [-3.56, -10.22, 15.95], [-3.55, -8.19, 6.94], [10.63, -6.15, 8.46], [5.32, -13.31, 9.98], [-3.55, -8.2, 12.9], [10.61, -6.15, 14.39], [5.34, -13.31, 15.96], [8.86, -5.12, 6.94], [7.08, -6.15, 8.46], [1.77, -13.31, 9.98], [8.86, -5.12, 12.89], [7.17, -6.19, 14.44], [7.12, -4.12, 15.95], [1.77, -11.26, 6.94], [5.31, -3.08, 8.46], [-0.0, -10.23, 9.98], [1.77, -11.28, 12.93], [5.29, -3.11, 14.42], [-0.0, -10.25, 15.93], [6.26, -11.84, 31.46], [-1.94, -5.55, 30.33], [-3.29, -7.88, 30.32], [-2.17, -10.05, 29.13], [-2.61, -6.72, 27.97], [6.92, -10.68, 26.74], [5.59, -12.99, 26.74], [-3.94, -9.02, 25.52], [6.26, -11.84, 24.36], [-1.95, -5.56, 23.13], [-3.28, -7.86, 23.13], [-2.17, -10.04, 21.94], [-2.64, -6.7, 20.75], [6.91, -10.69, 19.53], [5.59, -12.97, 19.52], [-3.92, -9.04, 18.46], [8.91, -7.23, 31.46], [0.72, -0.94, 30.33], [-0.63, -3.28, 30.32], [0.49, -5.44, 29.13], [0.05, -2.11, 27.97], [9.58, -6.08, 26.74], [8.25, -8.38, 26.74], [-1.28, -4.41, 25.52], [8.92, -7.23, 24.36], [0.71, -0.96, 23.13], [-0.62, -3.26, 23.13], [0.49, -5.44, 21.94], [0.04, -2.1, 20.74], [9.57, -6.09, 19.52], [8.26, -8.36, 19.52], [-1.25, -4.41, 18.46], [-0.84, -7.74, 31.46], [1.61, -7.6, 30.33], [0.26, -9.93, 30.32], [1.38, -12.09, 29.13], [0.94, -8.76, 27.97], [-0.17, -6.59, 26.74], [-1.5, -8.89, 26.74], [-0.39, -11.07, 25.52], [-0.84, -7.74, 24.36], [1.6, -7.62, 23.13], [0.27, -9.92, 23.13], [1.39, -12.09, 21.93], [0.94, -8.77, 20.74], [-0.21, -6.6, 19.59], [-1.51, -8.86, 19.59], [-0.39, -11.04, 18.51], [1.82, -3.14, 31.46], [4.27, -2.99, 30.33], [2.92, -5.33, 30.32], [4.04, -7.49, 29.13], [3.6, -4.16, 27.97], [2.49, -1.98, 26.74], [1.16, -4.29, 26.74], [2.27, -6.46, 25.52], [1.82, -3.13, 24.36], [4.26, -3.01, 23.14], [2.93, -5.31, 23.14], [4.04, -7.49, 21.93], [3.59, -4.16, 20.79], [2.49, -2.01, 19.6], [1.18, -4.27, 19.59], [2.25, -6.48, 18.52], [2.71, -9.79, 31.46], [5.15, -9.64, 30.33], [3.81, -11.98, 30.32], [4.92, -14.14, 29.13], [4.48, -10.81, 27.97], [3.37, -8.64, 26.74], [2.04, -10.94, 26.74], [3.15, -13.12, 25.52], [2.71, -9.79, 24.36], [5.16, -9.67, 23.13], [3.83, -11.97, 23.13], [4.93, -14.14, 21.9], [4.5, -10.82, 20.75], [3.38, -8.67, 19.57], [2.07, -10.93, 19.57], [3.12, -13.12, 18.45], [5.37, -5.18, 31.46], [7.81, -5.04, 30.33], [6.47, -7.37, 30.32], [7.58, -9.53, 29.13], [7.14, -6.2, 27.97], [6.03, -4.03, 26.74], [4.7, -6.34, 26.74], [5.81, -8.51, 25.52], [5.37, -5.18, 24.36], [7.81, -5.06, 23.13], [6.48, -7.36, 23.13], [7.59, -9.53, 21.9], [7.14, -6.2, 20.74], [6.0, -4.04, 19.59], [4.69, -6.3, 19.59], [5.8, -8.47, 18.44]], "relaxed_positions_A": [[-0.0, -8.19, 6.94], [-1.78, -9.22, 8.46], [-1.78, -7.16, 9.98], [0.03, -8.21, 13.01], [-1.8, -9.14, 14.46], [-1.79, -7.16, 16.04], [-1.78, -5.12, 6.94], [7.08, -12.3, 8.46], [7.09, -10.23, 9.98], [-1.76, -5.12, 12.93], [7.1, -12.29, 14.43], [7.1, -10.27, 15.97], [5.32, -11.26, 6.94], [3.54, -12.3, 8.46], [3.54, -10.23, 9.98], [5.34, -11.28, 12.9], [3.6, -12.29, 14.42], [3.58, -10.26, 16.03], [3.54, -8.19, 6.94], [1.76, -9.22, 8.46], [1.77, -7.16, 9.98], [3.56, -8.18, 12.97], [1.88, -9.28, 14.46], [1.78, -7.17, 15.97], [1.77, -5.12, 6.94], [-0.01, -6.15, 8.46], [-0.0, -4.09, 9.98], [1.77, -5.13, 12.99], [-0.08, -6.16, 14.46], [-0.03, -4.1, 16.0], [-0.0, -2.05, 6.94], [8.86, -9.22, 8.46], [8.86, -7.16, 9.98], [0.03, -2.07, 12.96], [8.85, -9.2, 14.43], [8.89, -7.19, 16.04], [7.09, -8.19, 6.94], [5.31, -9.22, 8.46], [5.32, -7.16, 9.98], [7.1, -8.2, 12.92], [5.34, -9.26, 14.42], [5.38, -7.2, 15.98], [5.32, -5.12, 6.94], [3.54, -6.15, 8.46], [3.54, -4.09, 9.98], [5.35, -5.14, 12.98], [3.58, -6.1, 14.46], [3.55, -4.1, 16.05], [3.54, -2.05, 6.94], [1.76, -3.08, 8.46], [-3.55, -10.23, 9.98], [3.55, -2.05, 12.99], [1.81, -3.1, 14.46], [-3.56, -10.22, 16.0], [-3.55, -8.19, 6.94], [10.63, -6.15, 8.46], [5.32, -13.31, 9.98], [-3.54, -8.21, 12.93], [10.61, -6.14, 14.43], [5.35, -13.3, 15.97], [8.86, -5.12, 6.94], [7.08, -6.15, 8.46], [1.77, -13.31, 9.98], [8.87, -5.12, 12.92], [7.18, -6.2, 14.46], [7.14, -4.14, 15.98], [1.77, -11.26, 6.94], [5.31, -3.08, 8.46], [-0.0, -10.23, 9.98], [1.77, -11.28, 12.97], [5.29, -3.12, 14.46], [0.0, -10.25, 15.98], [6.25, -11.84, 31.49], [-1.94, -5.55, 30.36], [-3.29, -7.88, 30.35], [-2.17, -10.04, 29.16], [-2.61, -6.72, 28.0], [6.91, -10.68, 26.77], [5.59, -12.99, 26.78], [-3.94, -9.02, 25.55], [6.25, -11.83, 24.39], [-1.96, -5.56, 23.14], [-3.29, -7.86, 23.14], [-2.18, -10.04, 21.99], [-2.65, -6.69, 20.75], [6.9, -10.68, 19.55], [5.58, -12.98, 19.54], [-3.91, -9.04, 18.5], [8.91, -7.23, 31.49], [0.72, -0.94, 30.36], [-0.63, -3.28, 30.35], [0.49, -5.44, 29.16], [0.05, -2.11, 28.0], [9.57, -6.08, 26.77], [8.25, -8.38, 26.78], [-1.28, -4.41, 25.55], [8.91, -7.23, 24.39], [0.7, -0.96, 23.14], [-0.63, -3.25, 23.14], [0.48, -5.43, 21.99], [0.03, -2.1, 20.73], [9.57, -6.09, 19.53], [8.25, -8.37, 19.54], [-1.25, -4.43, 18.49], [-0.84, -7.74, 31.49], [1.6, -7.59, 30.36], [0.26, -9.93, 30.35], [1.37, -12.09, 29.16], [0.93, -8.76, 28.0], [-0.18, -6.59, 26.77], [-1.51, -8.89, 26.78], [-0.4, -11.07, 25.55], [-0.84, -7.74, 24.39], [1.6, -7.62, 23.14], [0.27, -9.91, 23.14], [1.39, -12.09, 21.97], [0.95, -8.77, 20.73], [-0.2, -6.59, 19.65], [-1.51, -8.87, 19.65], [-0.39, -11.04, 18.55], [1.82, -3.13, 31.49], [4.26, -2.99, 30.36], [2.92, -5.32, 30.35], [4.03, -7.49, 29.16], [3.59, -4.16, 28.0], [2.48, -1.98, 26.77], [1.15, -4.29, 26.78], [2.26, -6.46, 25.55], [1.82, -3.13, 24.39], [4.26, -3.0, 23.15], [2.93, -5.31, 23.15], [4.04, -7.5, 21.97], [3.59, -4.16, 20.78], [2.49, -2.0, 19.64], [1.17, -4.28, 19.64], [2.24, -6.48, 18.55], [2.7, -9.79, 31.49], [5.15, -9.64, 30.36], [3.8, -11.98, 30.35], [4.92, -14.14, 29.16], [4.48, -10.81, 28.0], [3.37, -8.64, 26.77], [2.04, -10.94, 26.78], [3.15, -13.11, 25.55], [2.71, -9.79, 24.39], [5.15, -9.67, 23.14], [3.83, -11.97, 23.14], [4.92, -14.14, 21.91], [4.5, -10.83, 20.75], [3.39, -8.66, 19.6], [2.07, -10.94, 19.6], [3.1, -13.13, 18.48], [5.36, -5.18, 31.49], [7.81, -5.04, 30.36], [6.46, -7.37, 30.35], [7.58, -9.53, 29.16], [7.14, -6.2, 28.0], [6.03, -4.03, 26.77], [4.7, -6.33, 26.78], [5.81, -8.51, 25.55], [5.37, -5.18, 24.39], [7.81, -5.06, 23.14], [6.48, -7.36, 23.14], [7.58, -9.53, 21.91], [7.15, -6.21, 20.73], [6.01, -4.03, 19.64], [4.69, -6.31, 19.64], [5.8, -8.46, 18.47]], "largest_force_eV_per_A": 0.015}, "notes_on_the_results": {"warnings": ["TiSe₂ has few states at its Fermi level, which its faces, strain or doping can therefore move, and it's calculated without spin–orbit coupling."]}, "run_times": ["structure search with the learned potential PET-MAD and D3 (168 atoms): 148 s on 16 vCPUs (Intel Xeon).", "r²SCAN+rVV10 relaxation of a slab in our DFT code, 3 runs (72 to 168 atoms): 159 to 1,494 s each on 16 vCPUs (Intel Xeon).", "r²SCAN+rVV10 single point of a slab in our DFT code, 2 runs (96 to 168 atoms): 197 to 897 s each on 60 vCPUs (Intel Xeon).", "r²SCAN+rVV10 single point of a slab in our DFT code (72 atoms): 111 s on 16 vCPUs (AMD EPYC)."]}